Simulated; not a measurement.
{"formula": "SrLaGe", "space_group": "Pnma", "property": "orbital make-up of the electronic states", "method": {"name": "r²SCAN, with Löwdin's projections of the states", "program": "our DFT code", "known_error": "In our tests on 61 crystals, our DFT code and VASP agreed within 0.05 eV on a centre and 1 point on a share nine times in ten, but another choice of orbitals often changes a share by 10 to 60% of itself, and typically moves a centre by 0.1 eV, or by 0.3 for an early metal's d and 0.7 for a metal's p."}, "notes": ["Our DFT code projects the states on free atoms' orbitals, made orthogonal by Löwdin's method, and our own script averages over energy, so counts and shares are approximate.", "A shell's centre is the mean energy of the middle 80% of its filled states, over all its element's atoms, and its marks are the means around their 10% and 90% points. Its count includes its share of the bonds, so a formally empty shell has one too.", "Energies are from the Fermi level, and states are counted down to −12 eV, or −17 for La 5d, Ge 4s and Ge 4p. A shell may have gaps between its marks, so its centre is a mean and needn't be a level. Weight in a distant band can pull a mark far out, and the centre too.", "Densities of states are of both spins, and are converged to about 5%, except beside narrow peaks and in dips. Those at the Fermi level are averaged over about 0.1 eV, so beside a steep edge they take in its tail.", "The rest of the states lies in shells that aren't named, such as most elements' outer s, or in no orbital, as between the atoms. Most metals' empty p shells aren't projected on, so their neighbours' counts and shares take in part of that weight.", "The empty d shell of Sr is projected on for the shares, and not for the counts.", "The d shells of Sr and La are wide enough to take in part of the neighbours' states, so their weight in the filled states and at the Fermi level can be too high.", "The f shell of La is empty in the free atom, so its count is mixed in from other states, and its weight in the filled states and at the Fermi level depends much on the projection.", "The remaining notes are on the crystal's structure and ground state.", "r²SCAN can give a metal moments that are too large, or that the real one lacks, and can choose the wrong order."], "structure": {"cell": {"a": 8.261, "b": 4.884, "c": 9.642}, "sites": [["Sr", "4c", 0.0344, 0.25, 0.1745], ["La", "4c", 0.14, 0.25, 0.5645], ["Ge", "4c", 0.2531, 0.25, 0.8764]], "relaxed_in": "r²SCAN", "starting_structure": "a calculated one from the Alexandria database"}, "values": {"filled_shells": {"La 5d": {"electrons_per_atom": 2.4, "centre_eV": -1.65, "lower_mark_eV": -5.2, "upper_mark_eV": -0.3}, "La 4f": {"electrons_per_atom": 0.1, "centre_eV": -1.23, "lower_mark_eV": -3.3, "upper_mark_eV": -0.2}, "Ge 4s": {"electrons_per_atom": 1.5, "centre_eV": -7.96, "lower_mark_eV": -8.2, "upper_mark_eV": -7.6}, "Ge 4p": {"electrons_per_atom": 3.5, "centre_eV": -1.79, "lower_mark_eV": -2.8, "upper_mark_eV": -1.1}}, "states_at_the_fermi_level_per_eV_per_atom": 0.27, "mean_states_per_eV_per_atom_in_ranges_from_the_fermi_level": {"−1.5 to 0 eV": 0.61, "−0.3 to 0 eV": 0.45, "0 to 0.3 eV": 0.61, "0 to 1.5 eV": 1.1}, "shares_at_the_fermi_level_percent": {"La 5d": 45, "Sr 4d": 26, "Ge 4p": 13, "La 4f": 6, "Ge 4s": 2, "the rest": 9}, "states_at_the_fermi_level_per_eV_per_atom_of_its_element": {"Sr 4d": 0.21, "La 5d": 0.37, "La 4f": 0.046, "Ge 4s": 0.012, "Ge 4p": 0.1}}, "ground_state": {"method": "r²SCAN", "program": "our DFT code", "energy_above_hull_meV_per_atom": 87, "magnetic_order": "ferromagnetic"}, "notes_on_the_results": {"notes": ["Within 1.5 eV of the Fermi level the density of states, per eV and atom and averaged over about 0.1 eV, is highest (1.64) at −1.35 eV. It stays above half of that from −1.98 to −1.18 eV, which reaches beyond those 1.5 eV. Within 1.5 eV of the Fermi level it is lowest (0.13) at −0.90 eV."]}, "run_times": {"this_property": ["Our DFT code, r²SCAN single point with density of states, 2 runs (12 atoms, 140 k-points, 784-point k-mesh for the density of states, spin-polarised): 2.8 to 3.1 min each on 16 vCPUs (Intel Xeon).", "Of these, the runs added for the analysis of the shells (methods run: r²SCAN) used 50 vCPU-minutes.", "Of these, the runs added for the analysis of the Fermi level (methods run: r²SCAN) used 45 vCPU-minutes.", "A calculation may also rest on runs that weren't added for it."]}}